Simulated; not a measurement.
{"formula": "Ag2TeS3", "space_group": "Cmc2_1", "property": "effective masses", "method": {"name": "r²SCAN+rVV10 without spin–orbit coupling or phonons, as the bare bands' conductivity masses, averaged over each edge's carriers at 300 K", "program": "The DFT code and BoltzTraP2 26.3.1", "known_error": "In our tests against HSE06 with spin–orbit coupling, r²SCAN's mean masses were 8% off for the electrons of 12 semiconductors and 13% off for the holes of nine, which were mostly too light."}, "notes": ["A carrier's mass is the harmonic mean over directions.", "The distance to the next band is the least at one k-point, among the states within 0.1 eV of the edge.", "Spin–orbit coupling on its heavy atoms can change the masses markedly.", "Coordinates of k are in the reciprocal axes of the conventional cell.", "The remaining notes are on the crystal's structure and ground state.", "r²SCAN+rVV10 puts Cu's and Ag's filled d levels too high, so such a compound's gap is typically 0.6 to 1.1 eV too narrow, and can close."], "caution": "The crystal's structure or ground state is in some doubt; see the notes after the results.", "values": {"electron_mass_mₑ": 1.2, "electron_masses_by_direction_mₑ": {"along a": 0.99, "along c": 1.2, "along b": 1.5}, "electron_density_of_states_mass_mₑ": 2.3, "effective_density_of_conduction_states_at_300_K_per_cm3": 9e+19, "conduction_bottom_at": "near k = (1, 0, 0.43)", "distance_to_the_next_conduction_band_eV": 0.0, "hole_mass_mₑ": 1.5, "hole_masses_by_direction_mₑ": {"along a": 0.97, "along c": 1.8, "along b": 2.5}, "hole_density_of_states_mass_mₑ": 2.4, "effective_density_of_valence_states_at_300_K_per_cm3": 9.3e+19, "valence_top_at": "near k = (0, 0.31, 0)", "distance_to_the_next_valence_band_eV": 0.0}, "structure": {"cell": {"a": 11.06, "b": 8.575, "c": 6.36}, "sites": [["Ag", "8b", 0.1581, 0.1452, 0], ["Te", "4a", 0, 0.2896, 0.4658], ["S", "4a", 0, 0.3168, 0.838], ["S", "8b", 0.1772, 0.1384, 0.4011]], "relaxed_in": "r²SCAN+rVV10", "starting_structure": "a calculated one from the Alexandria database"}, "ground_state": {"method": "r²SCAN+rVV10", "program": "dft", "energy_above_hull_meV_per_atom": 56, "magnetic_order": "none"}, "notes_on_the_results": {"notes": ["The remaining notes are on the crystal's structure and ground state.", "The crystal lies 56 meV per atom above another structure of this formula, a measured one (COD 1509712) in space group Cc."]}, "run_times": {"this_property": ["r²SCAN+rVV10 single point with band energies, 6 runs (12 atoms, 36 k-points): from 9 s (bands at 39 k-points) to 35 s (bands at 320 k-points) on 16 vCPUs (AMD EPYC), summing to 2.2 min.", "r²SCAN+rVV10 single point with band energies (12 atoms, 36 k-points, bands at 2 k-points): 11 s on 4 vCPUs (AMD EPYC).", "BoltzTraP2, band interpolation and Boltzmann transport (12 atoms, 7 bands, 578 irreducible k-points): 21 s on 4 vCPUs (AMD EPYC).", "Together these used 37 vCPU-minutes."]}}